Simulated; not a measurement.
{"formula": "La4Co2Sn", "space_group": "Cc", "property": "orbital make-up of the electronic states", "method": {"name": "r²SCAN, with Löwdin's projections of the states", "program": "our DFT code", "known_error": "In our tests on 61 crystals, our DFT code and VASP agreed within 0.05 eV on a centre and 1 point on a share nine times in ten, but another choice of orbitals often changes a share by 10 to 60% of itself, and typically moves a centre by 0.1 eV, or by 0.3 for an early metal's d and 0.7 for a metal's p."}, "notes": ["Our DFT code projects the states on free atoms' orbitals, made orthogonal by Löwdin's method, and our own script averages over energy, so counts and shares are approximate.", "A shell's centre is the mean energy of the middle 80% of its filled states, over all its element's atoms, and its marks are the means around their 10% and 90% points. Its count includes its share of the bonds, so a formally empty shell has one too.", "Energies are from the Fermi level, and states are counted down to −12 eV, or −17 for La 5d, Sn 5s and Sn 5p. A shell may have gaps between its marks, so its centre is a mean and needn't be a level. Weight in a distant band can pull a mark far out, and the centre too.", "Densities of states are of both spins, and are converged to about 5%, except beside narrow peaks and in dips. Those at the Fermi level are averaged over about 0.1 eV, so beside a steep edge they take in its tail.", "The rest of the states lies in shells that aren't named, such as most elements' outer s, or in no orbital, as between the atoms. Most metals' empty p shells aren't projected on, so their neighbours' counts and shares take in part of that weight.", "The d shell of La is wide enough to take in part of the neighbours' states, so its weight in the filled states and at the Fermi level can be too high.", "The f shell of La is empty in the free atom, so its count is mixed in from other states, and its weight in the filled states and at the Fermi level depends much on the projection.", "These states are calculated without spin–orbit coupling, which would split Sn 5p.", "The remaining notes are on the crystal's structure and ground state.", "r²SCAN puts the magnetic metals Cr, Fe and Co too low in energy beside many of their compounds, so one that has been made can seem unstable, most of all where that element is among its competing phases."], "caution": "The crystal's structure or ground state is in some doubt; see the notes after the results.", "structure": {"cell": {"a": 8.396, "b": 16.09, "c": 7.063, "beta": 127.2}, "sites": [["La", "4a", 0, 0.0239, 0], ["La", "4a", -0.0047, 0.4146, 0.6047], ["La", "4a", 0.3109, 0.2839, 0.2212], ["La", "4a", 0.4824, 0.2917, 0.8721], ["Co", "4a", 0.1119, 0.1725, 0.7812], ["Co", "4a", 0.244, 0.408, 0.4811], ["Sn", "4a", 0.3995, 0.1095, 0.5524]], "relaxed_in": "r²SCAN", "starting_structure": "a calculated one from the Alexandria database"}, "values": {"filled_shells": {"La 5d": {"electrons_per_atom": 2.3, "centre_eV": -1.67, "lower_mark_eV": -3.5, "upper_mark_eV": -0.4}, "La 4f": {"electrons_per_atom": 0.2, "centre_eV": -1.34, "lower_mark_eV": -2.3, "upper_mark_eV": -0.3}, "Co 3d": {"electrons_per_atom": 7.9, "centre_eV": -1.56, "lower_mark_eV": -2.2, "upper_mark_eV": -0.8}, "Sn 5s": {"electrons_per_atom": 1.4, "centre_eV": -7.18, "lower_mark_eV": -7.4, "upper_mark_eV": -5.7}, "Sn 5p": {"electrons_per_atom": 2.9, "centre_eV": -1.82, "lower_mark_eV": -3.0, "upper_mark_eV": -0.5}}, "states_at_the_fermi_level_per_eV_per_atom": 0.54, "mean_states_per_eV_per_atom_in_ranges_from_the_fermi_level": {"−1.5 to 0 eV": 1.25, "−0.3 to 0 eV": 0.77, "0 to 0.3 eV": 0.72, "0 to 1.5 eV": 0.9}, "shares_at_the_fermi_level_percent": {"La 5d": 50, "Co 3d": 19, "Sn 5p": 9, "La 4f": 5, "the rest": 16}, "states_at_the_fermi_level_per_eV_per_atom_of_its_element": {"La 5d": 0.47, "La 4f": 0.051, "Co 3d": 0.36, "Sn 5s": 0.013, "Sn 5p": 0.34}}, "ground_state": {"method": "r²SCAN", "program": "our DFT code", "energy_above_hull_meV_per_atom": 147, "magnetic_order": "none"}, "notes_on_the_results": {"notes": ["Within 1.5 eV of the Fermi level the density of states, per eV and atom and averaged over about 0.1 eV, is highest (2.44) at the lower end of that range. Within 1.5 eV of the Fermi level it is lowest (0.54) at the Fermi level.", "The remaining notes are on the crystal's structure and ground state.", "The crystal's relaxation moved far from the starting structure."]}, "run_times": {"this_property": ["Our DFT code, r²SCAN single point with density of states (14 atoms, 6×6×6 k-mesh, 11×11×11 k-mesh for the density of states): 7.3 min on 16 vCPUs (Intel Xeon)."]}}